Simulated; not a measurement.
{"formula": "Rb2InCrBr6", "space_group": "Fm-3m", "property": "relaxed structure and formation energy", "method": {"name": "r²SCAN+U+rVV10 (U = 1 eV on Cr)", "program": "dft", "known_error": "On oxides and halides with a U in our tests, it missed measured formation enthalpies by 0.03 eV per atom and volumes by 2% on average. Its competing phases and elements may have used any of our builds. Put on one zero, their energies agreed within 0.13 meV per atom in nine of ten, but about one magnetic run in fifty ended in another state."}, "notes": ["A learned potential took the relaxation's first steps, and DFT finished it. No distortion of lower symmetry was looked for, except any that an order of spins or orbitals brings, so the crystal may be unstable against one.", "The hull is built from a list of measured and predicted phases of these elements, in the same method. Most of those were relaxed by a learned potential and then loosely by DFT, which in a few left the potential's cell as it was.", "The energies of the metals with a U, and of O₂, F₂ and Cl₂, each have a shift that is fitted to measured formation enthalpies.", "The formation energy is relative to bcc Rb, fcc In, Cr's fitted energy and solid Br₂.", "Our list of phases has no other structure of this formula, so none was compared.", "Its gap is called direct or indirect in the zone of the magnetic cell, which is twice as large as the crystal's primitive cell and folds its bands.", "In our tests on five chlorides and bromides, the gap in r²SCAN with a U was up to 1.5 eV too narrow.", "r²SCAN+U+rVV10 can choose the wrong magnetic order, or give one to a crystal that really has none."], "caution": "Some of these results are doubtful; see the notes after them.", "values": {"formation_energy_eV_per_atom": -1.347, "energy_above_hull_meV_per_atom": 53, "band_gap_eV": 0.29, "gap_is_direct": false, "least_direct_gap_eV": 0.3, "density_g_per_cm3": 4.17, "volume_Å3_per_atom": 32.51, "magnetic_order": "antiferromagnetic", "kind_of_order_is_decided_in_this_method": true, "net_moment_μB_per_formula_unit": 0.0, "dimensions_of_bonding": 3, "is_polar": false, "nearest_neighbours_Å": {"Cr–Br": 2.56, "In–Br": 2.9, "Rb–Br": 3.86}, "neighbours": {"Rb": "12 Br at 3.86 Å [RbBr₁₂ cuboctahedron]", "In": "6 Br at 2.90 Å [InBr₆ octahedron]", "Cr": "6 Br at 2.56 Å [CrBr₆ octahedron]", "Br": "1 Cr at 2.56 Å, 1 In at 2.90 Å (Cr–Br–In 180°) and 4 Rb at 3.86 Å"}, "lowest_mixture_of_other_formulas": [{"formula": "RbCrBr3", "space_group": "C2/c", "share_of_atoms": 0.5, "formation_energy_eV_per_atom": -1.401, "structure_is_by_analogy": true}, {"formula": "RbInBr3", "space_group": "P-3", "share_of_atoms": 0.5, "formation_energy_eV_per_atom": -1.4, "structure_is_by_analogy": true}], "energy_above_that_mixture_meV_per_atom": 53}, "structure": {"cell": {"a": 10.915}, "sites": [["Rb", "8c", 0.25, 0.25, 0.25], ["In", "4a", 0, 0, 0], ["Cr", "4b", 0.5, 0.5, 0.5], ["Br", "24e", 0.2656, 0, 0]], "relaxed_in": "r²SCAN+U+rVV10 (U = 1 eV on Cr)", "before_relaxation": {"source": "a calculated one from the Alexandria database", "space_group": "Fm-3m", "cell": {"a": 11.206}, "sites": [["Rb", "8c", 0.25, 0.25, 0.25], ["In", "4a", 0, 0, 0], ["Cr", "4b", 0.5, 0.5, 0.5], ["Br", "24e", 0.2728, 0, 0]]}}, "notes_on_the_results": {"notes": ["Through its 6 Br, In shares corners with 6 Cr. Through its 6 Br, Cr shares corners with 6 In. That count leaves out Rb.", "In its magnetic order, a distortion strains the crystal by up to 0.3% and shifts atoms by up to 0.01 Å, which is averaged out in the structure that is given.", "Occupations of the d shells' natural orbitals, out of 1 for each spin, with U = 1 eV on Cr: Cr, majority 0.99 × 3, 0.56 × 2 and minority 0.19 × 2, 0.05 × 3.", "The electrons with a U may settle in several states, and this is the lowest that a search found in this cell."]}, "run_times": {"relaxation_and_ground_state": ["The learned potential PET-OMat, first guess at the structure, which DFT may not use (10 atoms): 7 s on 4 vCPUs (AMD EPYC).", "r²SCAN+U+rVV10 single point, 9 runs (spin-polarised): from 9 s (10 atoms, 3×3×3 k-mesh) to 39 s (20 atoms, 16 k-points, light settings) on 4 vCPUs (Intel Xeon), summing to 3.8 min.", "r²SCAN+U+rVV10 single point, 4 runs (20 atoms, 32 k-points, spin-polarised, light settings): 10 to 21 s each on 16 vCPUs (Intel Xeon), summing to 55 s.", "r²SCAN+U+rVV10 relaxation (10 atoms, 3×3×3 k-mesh, spin-polarised, 5 steps): 23 s on 4 vCPUs (Intel Xeon).", "r²SCAN+U+rVV10 relaxation, 4 runs (spin-polarised): from 11 s (10 atoms, 4×4×4 k-mesh, 4 steps) to 22 s (20 atoms, 32 k-points, 6 steps) on 16 vCPUs (Intel Xeon), summing to 67 s.", "r²SCAN+U+rVV10 search for the lowest filling of the orbitals (20 atoms, 4 k-points, spin-polarised, light settings): 52 s on 4 vCPUs (Intel Xeon).", "r²SCAN+U+rVV10 single point with band energies, 2 runs (20 atoms, 64 k-points, spin-polarised): 36 s (bands at 18 k-points) and 39 s (bands at 40 k-points) on 16 vCPUs (Intel Xeon).", "Together these used 73 vCPU-minutes."]}}